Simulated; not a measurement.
{"formula": "BiOF", "space_group": "P4/nmm", "property": "electric field gradients and quadrupole couplings", "method": {"name": "r²SCAN", "program": "dft", "known_error": "In our tests on 74 crystals, 83 quadrupole couplings of various elements lay typically 10% from the measured ones, and within 25% four times in five, though small ones can be far off."}, "notes": ["The gradients are for atoms at rest. Vzz is the tensor's principal value of largest size. A coupling is the size of eQVzz/h, for the isotope's tabulated quadrupole moment Q (Stone, IAEA, INDC(NDS)-0833, 2021, and for Bi arXiv:2503.19488). The gradients are calculated with harder PAW data than usual, which can change the gradients at elements other than Bi by about a tenth.", "Spin–orbit coupling is left out, which can move the gradients at and beside Bi. In our tests it moved some heavy elements' by next to nothing, and Bi's in Bi₂Se₃ by over half.", "The remaining notes are on the crystal's structure and ground state.", "A crystal with this formula and space group has been made, but this one began from another, predicted structure, and needn't have the same arrangement of atoms.", "With spin–orbit coupling a gap in r²SCAN is usually too narrow, so it needn't be nearer the real one than the gap without."], "values": {"sites": {"Bi": {"Vzz_1e21_V_per_m2": -3.75, "asymmetry": 0.0, "Vzz_axis": "along c", "isotope": "209Bi", "quadrupole_coupling_size_MHz": 38.3, "highest_NQR_line_MHz": 6.38}, "O": {"Vzz_1e21_V_per_m2": -0.87, "asymmetry": 0.0, "isotope": "17O", "quadrupole_coupling_size_MHz": 0.536, "highest_NQR_line_MHz": 0.161}, "F": {"Vzz_1e21_V_per_m2": 1.37, "asymmetry": 0.0}}}, "structure": {"origin_choice": 2, "cell": {"a": 3.979, "c": 5.764}, "sites": [["Bi", "2c", 0.25, 0.25, 0.2152], ["O", "2a", 0.75, 0.25, 0], ["F", "2b", 0.75, 0.25, 0.5]], "relaxed_in": "r²SCAN", "starting_structure": "a calculated one from the Open Quantum Materials Database"}, "ground_state": {"method": "r²SCAN", "program": "dft", "energy_above_hull_meV_per_atom": 23, "magnetic_order": "none"}, "notes_on_the_results": {"notes": ["By Löwdin's projections, Bi's p orbital along the axis of Vzz holds 0.51 electrons, and the two across it 0.49 each on average. These counts move charge from anions to cations, so they compare only between sites with like neighbours, and to about 0.03 electron. In our tests an imbalance of under 0.2 electron followed the gradient poorly.", "The remaining notes are on the crystal's structure and ground state.", "The crystal lies 23 meV per atom above another structure of this formula, one built by analogy with a form of ScOF, in space group Pbcm.", "Without spin–orbit coupling, a wide gap in r²SCAN of an oxide of Bi is typically within about 10% of the measured edge of absorption."]}, "run_times": {"this_property": ["r²SCAN single point with electric field gradients (6 atoms, 392 k-points, 800 eV cutoff): 11 s on 4 vCPUs (AMD EPYC).", "r²SCAN single point (6 atoms, 392 k-points): 6 s on 4 vCPUs (AMD EPYC).", "Together these used 68 vCPU-seconds."]}}